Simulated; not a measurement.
{"step": "Mo(N(CH3)2)4(NH)* → Mo(HN(CH3)2)(N(CH3)2)3N*", "face": "β-Mo₂N(001)", "about": "Part of a network of reactions for the thermal atomic layer deposition of Mo2N on itself. The slab was cut from the crystal at rev-vdW-DF2's lattice (a = 4.244, c = 7.987 Å), and is 10.3 Å thick, with its lowest 67% of atoms held and Mo and N outermost. In rev-vdW-DF2 it had the lowest surface energy of 12 endings with the film's own formula, of 8 low-index faces that aren't polar, each in its smallest cell. In rev-vdW-DF2's tests of this slab with Cl, CO and an adatom, a finer k-mesh than the energies' moved an energy of adsorption by up to 0.03 eV (1.3%), a wider cell (where the site was the same) by 0.01 eV (0.4%), and more held layers by 0.01 eV (0.6%), where the percentages are of those energies' mean size. In rev-vdW-DF2 3.5% of the bulk crystal's phonon modes are imaginary, down to 125i cm⁻¹, so it may distort, though this slab didn't. By that functional's static energies this ending would take up more N wherever the film is stable, so a lone fragment here binds to a face that would probably be partly covered. Vibrations are taken on a rigid slab, so by the reduced mass the stretch of a bond to one of its N, other than H's, can be a quarter or more too low. The film is taken to be this form of the crystal, though it may grow in another, or be amorphous.", "method": "Plane-wave PAW DFT in our DFT code. rev-vdW-DF2 made the structures and vibrations, from starts that learned potentials proposed, and r²SCAN+rVV10, optB88-vdW and RPBE are single points on those structures. optB88-vdW is close kin to rev-vdW-DF2, so their agreement shows little, and RPBE has no dispersion, so it binds large fragments too weakly. A star marks what is adsorbed. Each fragment is alone in its cell on a clean face, where a film that grows is crowded and rough. Energies are electronic, with no zero-point energy unless they say so. The slab is Mo108N54, with its lowest 108 atoms held, in a cell of 1.62 nm² by 30 Å, with a dipole correction. Its k-mesh is 2×2 shifted for structures and 2×2 shifted for energies, which are extrapolated from a Gaussian smearing of 0.2 eV. Each energy had a search for lower electronic states. rev-vdW-DF2's also tested for a magnet, and the other methods have spin only where it found one. Wavenumbers are with the slab held still, so by the reduced mass the stretch of a bond to one of its atoms is too low, by up to about half where that atom is much the lighter. Reactants and products are each at their lowest found, and apart, from runs that aren't among those timed here. Atoms count as bonded within 1.22 times the sum of their covalent radii plus 0.1 Å, and hollows of different stacking aren't told apart.", "search": "The learned potential PET-MAD began 18 scans and 40 guesses with the bonds half made, and refined the lowest, which it also tried at 24 other places. Another learned potential climbed from 32 copies of the lowest tops. DFT tried 3 of the lowest paths, and a lower one may exist. Moves between sites and conformers are taken to be faster than the step. One calculator jumped between all these structures, which is the likely cause of any warning on its trajectory's energy.", "known_errors": ["Against 15 barriers of small molecules on Ru, Rh, Ir and NiAl, derived from measurements (three are those of functionals that match molecular beams, one of them RPBE), the mean absolute error was 0.41 eV (46% of the mean size) in rev-vdW-DF2, 0.50 (55%) in r²SCAN+rVV10, 0.35 (39%) in optB88-vdW and 0.16 (18%) in RPBE. On average rev-vdW-DF2 put the 7 from the gas 0.56 eV (77%) too low, the 5 splittings on the surface 0.29 eV (31%) too low and the 3 recombinations 0.28 eV (22%) too high. In rev-vdW-DF2, 29 differences between them of over 0.2 eV (0.87 on average) were 58% off, and 86% had the right sign. So rev-vdW-DF2 missed our pass mark (0.2 eV and 25%, with differences under 50% off and 85% right in sign). RPBE met it. Trends between faces are barely tested. No measured case had a halogen, a precursor or a large ligand, or was on Mo or a silicide.", "In all 26 whole reactions that were checked against tabulated enthalpies (of metal halides, carbonyls and RuO₄), all four methods put the way from the gaseous precursor to the film too far uphill, by a mean 1.6 to 1.9 eV a molecule (47% to 57% of the mean size). Their spread doesn't show this error, and how it's shared among the steps is unknown.", "A random 162 steps were searched again on PET-MAD alone, about three times as hard and from another seed. In rev-vdW-DF2 its top was over 0.1 eV lower (about 14% of a typical barrier) in 24, and that much higher in 11. Only 10 of the lower ones were converged saddles that lead to the products, and those were at most 0.5 eV lower.", "As a test of the program alone, VASP made r²SCAN+rVV10 single points on the same structures for 1099 steps of smaller fragments without spin. Its barriers differed from our DFT code's by a mean 0.004 eV (0.6% of their mean size), and by at most 0.03."], "outcome": "The top is a saddle that was converged on DFT's forces, with a negative curvature along its mode. DFT relaxations from its two sides gave the structures before and after it. Those could stop at 0.05 eV/Å, so either may be a shelf and no true minimum.", "top_above_the_reactants_eV": {"rev-vdW-DF2": 1.5, "r²SCAN+rVV10": 1.36, "optB88-vdW": 1.51, "RPBE": 1.58, "range": "0.22 eV, 15% of their mean size (0.15 eV without RPBE)"}, "reaction_energy_eV": {"rev-vdW-DF2": 0.54, "r²SCAN+rVV10": 0.37, "optB88-vdW": 0.48, "RPBE": 0.55, "range": "0.18 eV, 37% of their mean size (0.17 eV without RPBE)", "signs": "agree"}, "rates": {"about": "By transition-state theory, at kT/h over the highest in free energy of the top and the two sides, with no tunnelling, diffusion or count of equivalent paths. Where two fragments meet, a constant is per site, and is to be multiplied by both coverages. The adsorbate's atoms vibrate harmonically on a rigid slab, with imaginary modes and those under 50 cm⁻¹ raised to that, which understates the entropy of what is loosely bound.", "°C": [200, 300, 400], "forward": {"rev-vdW-DF2_zero_point_change_to_the_top_eV": -0.11, "rev-vdW-DF2_prefactor_over_the_top_at_300_°C_per_s": "3.8e+12", "log10_rate_constant_per_s": {"rev-vdW-DF2": [-2.2, 0.4, 2.2], "r²SCAN+rVV10": [-0.8, 1.6, 3.2], "optB88-vdW": [-2.4, 0.3, 2.1], "RPBE": [-3.2, -0.4, 1.6], "range": [2.4, 2.0, 1.6], "range_without_RPBE": [1.6, 1.3, 1.1]}}, "backward": {"rev-vdW-DF2_zero_point_change_to_the_top_eV": -0.19, "rev-vdW-DF2_prefactor_over_the_top_at_300_°C_per_s": "4.3e+12", "log10_rate_constant_per_s": {"rev-vdW-DF2": [4.5, 6.0, 7.0], "r²SCAN+rVV10": [4.1, 5.6, 6.7], "optB88-vdW": [3.7, 5.3, 6.4], "RPBE": [3.7, 5.3, 6.4], "range": [0.8, 0.7, 0.6], "range_without_RPBE": [0.8, 0.7, 0.6]}}}, "in_rev-vdW-DF2": {"apart": {"Mo(N(CH3)2)4(NH)*": "Mo to 4 Mo; N to 1 Mo (×4); H to 1 Mo", "Mo(HN(CH3)2)(N(CH3)2)3N*": "Mo to 4 Mo and 1 N; N to 1 Mo (×4)"}, "along_the_path": {"before": {"eV_against_the_top_on_the_structures_mesh": -0.97, "parting_N38–H39_Å": 1.03, "forming_N24–H39_Å": 3.04, "bonded": "Mo to 4 Mo and 1 N; N to 1 Mo (×4)"}, "top": {"eV_against_the_top_on_the_structures_mesh": 0.0, "parting_N38–H39_Å": 1.23, "forming_N24–H39_Å": 1.42, "bonded": "Mo to 4 Mo and 1 N; N to 1 Mo (×4); H to 1 Mo"}, "after": {"eV_against_the_top_on_the_structures_mesh": -0.95, "parting_N38–H39_Å": 3.45, "forming_N24–H39_Å": 1.03, "bonded": "Mo to 4 Mo and 1 N; N to 1 Mo (×4)"}}, "at_the_top": {"bonds_to_the_slab_Å": {"Mo1–N(s)": [2.09], "Mo1–Mo(s)": [2.6, 2.63, 3.03, 3.31], "N6–Mo(s)": [2.16], "H13–Mo(s)": [2.16], "N15–Mo(s)": [2.17], "N33–Mo(s)": [2.17], "N38–Mo(s)": [1.83]}, "own_bonds_Å": {"C2–N6": 1.47, "N6–C7": 1.47, "C11–H13": 1.14, "Mo1–N15": 2.18, "C11–N15": 1.47, "N15–C16": 1.47, "Mo1–N24": 2.25, "C20–N24": 1.46, "N24–C25": 1.46, "Mo1–N33": 2.26, "C29–N33": 1.47, "N33–C34": 1.47, "Mo1–N38": 2.14, "N38–H39": 1.23}, "bader_charge_e": -1.29, "bader_charges_e": {"Mo1": 1.44, "C2": 0.26, "N6": -1.04, "C7": 0.29, "C11": 0.28, "N15": -1.03, "C16": 0.31, "C20": 0.35, "N24": -1.08, "C25": 0.34, "C29": 0.31, "N33": -1.07, "C34": 0.27, "N38": -1.19}, "work_function_eV": {"clean": 4.16, "with_it": 3.44}, "d_band_centre_of_the_bonded_atoms_when_clean_eV": -0.32, "largest_move_of_a_slab_atom_Å": 0.29, "wavenumbers_cm-1": "1188i 70 88 90 103 109 130 140 161 165 174 185 193 199 216 229 232 245 251 253 263 267 284 286 300 302 320 322 335 344 352 383 400 428 460 471 480 493 501 518 541 550 763 880 894 907 931 975 988 989 1018 1033 1041 1055 1062 1071 1082 1085 1090 1112 1115 1118 1136 1165 1169 1178 1200 1303 1322 1329 1333 1366 1366 1380 1388 1398 1408 1409 1412 1413 1416 1428 1429 1434 1440 1443 1445 1450 1460 1479 1491 1496 1514 2501 2644 2778 2789 2817 2829 2851 2853 2862 2881 2884 2896 2898 2901 2905 2910 2930 2950 2980 3033 3044 3050 3093 3189", "structure_Å": "Mo1 0.00 0.00 1.74; C2 -0.94 -3.60 2.20; H3 -0.67 -4.66 1.97; H4 -1.90 -3.33 1.71; H5 -1.13 -3.60 3.29; N6 0.13 -2.68 1.79; C7 1.35 -3.20 2.42; H8 2.21 -2.56 2.21; H9 1.23 -3.29 3.52; H10 1.56 -4.24 2.06; C11 1.68 2.67 2.29; H12 2.48 1.97 2.03; H13 1.82 3.69 1.81; H14 1.77 2.94 3.36; N15 0.35 2.14 1.96; C16 -0.61 3.05 2.60; H17 -1.58 3.02 2.09; H18 -0.24 4.09 2.55; H19 -0.77 2.79 3.66; C20 -0.05 -1.20 4.74; H21 -0.86 -0.69 5.30; H22 0.62 -1.65 5.50; H23 -0.51 -2.01 4.17; N24 0.67 -0.29 3.87; C25 1.30 0.73 4.71; H26 1.69 0.27 5.64; H27 2.16 1.17 4.19; H28 0.61 1.54 5.02; C29 -2.80 -1.03 2.91; H30 -2.96 -0.68 3.95; H31 -2.13 -1.88 2.96; H32 -3.78 -1.36 2.51; N33 -2.24 0.04 2.08; C34 -3.16 1.16 2.30; H35 -2.94 2.00 1.60; H36 -3.09 1.59 3.32; H37 -4.21 0.83 2.16; N38 2.10 -0.39 1.82; H39 1.72 -0.59 2.96; Mo(s) 0.23 -2.56 -0.36; Mo(s) 0.23 1.76 -0.17; N(s) 0.25 -0.46 -0.28; Mo(s) 2.47 -0.40 0.02; Mo(s) -1.92 -0.33 -0.03; Mo(s) 2.38 3.85 -0.27"}}, "run_times": ["a search for a fragment's poses with the learned potential PET-MAD (201 atoms): 1,843 s on 16 vCPUs (AMD EPYC).", "a search for a step's saddles with the learned potential PET-MAD (201 atoms): 5,901 s on 16 vCPUs (AMD EPYC).", "rev-vdW-DF2 search for a saddle and its ends in our DFT code, with the learned potential PET-MAD choosing the steps, 2 runs (201 atoms): 5,114 to 8,907 s each on 16 vCPUs (Intel Xeon).", "rev-vdW-DF2 relaxation of a slab in our DFT code (162 atoms): 446 s on 16 vCPUs (Intel Xeon).", "rev-vdW-DF2 single point on a slab in our DFT code, with a search for lower electronic states, 3 runs (162 to 201 atoms): 199 to 1,014 s each on 16 vCPUs (AMD EPYC, Intel Xeon).", "r²SCAN+rVV10 single point on a slab in our DFT code, with a search for lower electronic states, 2 runs (162 to 201 atoms): 519 to 626 s each on 16 vCPUs (Intel Xeon).", "optB88-vdW single point on a slab in our DFT code, with a search for lower electronic states, 2 runs (162 to 201 atoms): 121 to 152 s each on 16 vCPUs (AMD EPYC).", "RPBE single point on a slab in our DFT code, with a search for lower electronic states, 2 runs (162 to 201 atoms): 101 to 129 s each on 16 vCPUs (AMD EPYC, Intel Xeon).", "searches for saddles and their ends with a learned potential, and not DFT (201 atoms): 33 s on one shared H100.", "rev-vdW-DF2 force constants of an adsorbate by finite differences in our DFT code, 7 runs (201 atoms): 1,928 to 3,795 s each on 16 vCPUs (AMD EPYC, Intel Xeon)."]}